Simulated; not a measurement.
{"material": "amorphous SiO₂/largely crystalline HfO₂ with an oxide layer of 75% In and 25% Ta", "family": "dipole layers between amorphous silica and largely crystalline hafnia", "design": {"dopant": "Ta", "codopant": "In", "share": 75}, "added_cations_1e14_per_cm2": {"In": 5.44, "Ta": 1.81}, "method": "Learned potentials made this structure. NEP89 quenched the two films, and PET-MAD relaxed them, and then, with every mass set to 25 u, melted the middle of the stack at 5000 K, held it at 3200 K for 4.5 ps, cooled it to 1400 K in 9 ps and then to 100 K, and relaxed it. r²SCAN at 500 eV (PAW, Γ point, dipole correction) then relaxed it for up to 12 steps, towards 0.12 eV/Å. Atoms tagged 0 stayed where the potentials put them, and those tagged 2 moved as one body. The undoped stacks' and crystalline oxides' values were calculated beforehand in the DFT code, with the same PAW files. A threshold shift is the vacuum step of a blank, which is the same stack with a layer of HfO₂, less this stack's.", "check_against_measurements": "This method missed its check: for six elements, differences between mean shifts were 0.32 V off, where 0.25 was allowed and predicting no change gives 0.44. That supports a large change's direction, and not its size. The other quantities are unchecked. No measured shift was compared for In.", "limits": "There is no silicon channel, gate metal or fixed charge, and the layer was put at the interface by hand. The potentials have no explicit long-range electrostatics. PET-MAD's energies favour large dipoles more than r²SCAN's do, so it probably exaggerates differences between layers. The slab's free faces can set its gap. The melt's height is fixed by an assumed volume for each oxide, which the added thickness mostly repeats.", "note": "This is one small glass. Its step scatters from glass to glass by 0.6 to 1.2 V, depending on the layer, so only the mean of many is a prediction. A state's shares are as the DFT code divides it among the atoms, and another division would give other shares.", "zero_of_the_shifts": "The blank only adds HfO₂ to HfO₂, which should shift nothing, yet its vacuum step lies 0.26 ± 0.05 V from that of the stack with no layer, for an unknown cause. So the zero of these shifts is unsure by about that much, and those from the blank were mostly more negative than the measured ones. This layer's mean shift is negative from the blank and positive from the stack with no layer, so the calculation doesn't show which way it moves a threshold.", "threshold_shift_of_all_cells_V": {"mean": -0.159, "standard_error": 0.066, "cells": 127, "mean_from_the_stack_with_no_layer": 0.106}, "r2SCAN": {"vacuum_step_hafnia_less_silica_eV": -0.861, "slab_gap_eV": 3.191, "highest_filled_state_shares": {"O": 0.96, "Si": 0.0, "Hf": 0.04, "Ta": 0.0, "In": 0.0}, "lowest_empty_state_shares": {"O": 0.56, "Si": 0.03, "Hf": 0.08, "Ta": 0.03, "In": 0.31}, "threshold_shift_V": -0.023, "largest_force_left_eV_per_angstrom": 0.332, "dopants": {"In": {"effective_coordination_number": 4.97, "oxygen_bond_angstrom": 2.152, "share_of_its_oxygens_on_Si": 0.19, "share_of_its_oxygens_on_Hf": 0.81}, "Ta": {"effective_coordination_number": 4.07, "oxygen_bond_angstrom": 1.876, "share_of_its_oxygens_on_Si": 0.12, "share_of_its_oxygens_on_Hf": 0.75}}, "Si_O_Si_bridges": 45, "oxygens_on_one_Si": 7, "O_O_bonds": 0}, "structure_from_the_learned_potentials": {"cell_angstrom": [10.5, 10.5, 29.0], "elements": "O Si O O O O Si O O O Si O O Si O O Si Si Si O O Si O O O Si Si O Si O O O Si O O Si Si O O Si O Si O Si O O O O Si Si O O Si O O Si O O Si O O O O O O O Si O O O Si O O O Hf O O O O O Hf O O Hf O O Hf O O O Hf O O O Hf O O O Hf O Hf O O O O O O O O O O O Hf O O Hf Hf Hf O O Hf O O Hf Hf Hf Hf Hf Hf Hf O O O Hf Hf Hf O O O O O O Hf O O Ta In In O O O In In O O O In In Ta O O O O O O O", "tags": "0100100010110011011101001011001101001001100010000001001000010111011011111122122211121122122121122121112221121222221121222221212221111111211112121111111111111111111111", "positions_angstrom": [[7.891, 5.193, 6.366], [9.272, 1.946, 10.54], [6.822, 0.282, 8.096], [1.609, 0.13, 8.046], [1.891, 1.585, 10.324], [0.536, 1.276, 5.925], [8.693, 3.921, 7.03], [8.406, 7.182, 8.067], [2.381, 9.095, 11.288], [0.491, 7.145, 7.96], [8.718, 4.711, 10.123], [7.81, 1.796, 9.893], [2.058, 3.404, 5.416], [9.74, 7.282, 9.006], [9.477, 6.151, 10.171], [6.922, 8.879, 10.091], [4.563, 2.6, 8.305], [1.266, 7.928, 10.818], [4.392, 3.587, 13.278], [7.142, 4.778, 10.43], [5.439, 8.671, 7.799], [8.432, 1.032, 13.209], [3.94, 5.146, 5.277], [1.858, 6.798, 5.687], [4.557, 5.518, 9.902], [4.308, 0.776, 5.976], [5.756, 5.352, 11.011], [0.666, 7.581, 12.319], [6.03, 9.64, 8.95], [7.02, 7.79, 5.893], [5.153, 9.101, 12.091], [3.802, 0.605, 11.8], [7.302, 1.797, 8.362], [10.456, 8.435, 9.964], [4.41, 7.724, 5.532], [0.564, 7.515, 6.363], [6.591, 8.309, 11.595], [9.622, 7.086, 5.735], [4.414, 2.258, 5.227], [3.255, 1.993, 11.077], [9.367, 1.032, 11.868], [1.221, 1.483, 8.849], [6.127, 2.892, 8.402], [3.434, 6.524, 6.013], [4.15, 4.396, 14.672], [3.928, 3.719, 7.35], [5.436, 10.142, 5.619], [4.317, 1.161, 7.568], [8.194, 6.815, 6.487], [3.628, 3.622, 5.761], [8.135, 2.38, 7.078], [6.554, 1.344, 20.197], [0.884, 2.815, 6.345], [3.536, 6.479, 7.623], [10.172, 1.443, 9.288], [1.424, 10.497, 6.425], [8.848, 4.271, 8.591], [2.868, 0.084, 5.688], [5.616, 8.594, 6.182], [5.337, 4.407, 12.26], [0.703, 9.109, 6.106], [6.118, 6.788, 11.616], [3.152, 3.056, 12.319], [4.818, 10.37, 9.759], [10.112, 3.799, 6.257], [4.098, 2.632, 9.859], [3.587, 6.697, 9.287], [1.507, 2.741, 7.862], [4.179, 8.068, 9.921], [7.821, 8.527, 12.574], [3.992, 9.472, 10.863], [2.092, 6.737, 10.04], [3.38, 1.94, 16.406], [5.808, 7.36, 19.105], [10.031, 0.676, 22.243], [8.284, 10.06, 21.956], [4.3, 3.491, 19.0], [6.532, 9.738, 23.768], [8.282, 7.336, 21.764], [8.279, 2.087, 21.757], [0.653, 6.041, 15.946], [9.481, 3.52, 10.939], [10.109, 5.72, 20.166], [4.781, 8.591, 23.345], [9.82, 8.357, 19.389], [8.9, 0.506, 17.285], [1.28, 8.592, 23.349], [1.28, 4.814, 21.959], [3.197, 9.869, 14.372], [4.78, 10.061, 21.954], [8.28, 3.338, 23.343], [8.906, 5.429, 13.045], [8.282, 4.812, 21.957], [1.207, 2.204, 18.223], [8.36, 1.21, 19.265], [3.032, 2.045, 23.712], [3.036, 7.297, 23.721], [2.122, 8.927, 19.49], [6.531, 5.925, 22.248], [6.113, 1.868, 17.551], [10.245, 10.434, 15.93], [5.043, 2.239, 13.939], [4.779, 4.813, 21.957], [6.528, 7.297, 23.716], [6.53, 2.046, 23.71], [0.688, 1.596, 15.415], [8.46, 2.592, 13.738], [4.777, 7.338, 21.761], [3.041, 0.899, 20.085], [4.779, 2.087, 21.757], [10.027, 2.044, 23.716], [1.28, 10.062, 21.956], [3.03, 0.676, 22.242], [1.278, 7.34, 21.766], [0.833, 6.755, 17.677], [7.142, 6.42, 16.35], [8.282, 8.59, 23.347], [5.095, 0.273, 13.547], [3.03, 9.738, 23.769], [1.277, 2.089, 21.759], [4.779, 3.338, 23.343], [10.032, 9.737, 23.772], [10.028, 7.295, 23.725], [1.373, 0.333, 19.196], [10.03, 5.928, 22.251], [0.936, 7.244, 19.568], [1.279, 3.34, 23.345], [6.533, 0.675, 22.241], [3.03, 5.928, 22.249], [3.493, 10.036, 16.433], [10.09, 0.64, 20.064], [3.114, 6.3, 19.845], [7.343, 9.887, 19.047], [7.892, 8.021, 19.056], [8.44, 4.734, 19.666], [4.815, 1.653, 19.357], [6.53, 4.486, 23.77], [5.827, 7.036, 15.101], [9.034, 0.108, 14.369], [1.521, 10.229, 17.173], [6.548, 5.097, 20.21], [10.03, 4.485, 23.773], [4.822, 5.369, 19.233], [3.029, 4.486, 23.772], [2.074, 4.614, 16.543], [1.687, 2.754, 16.549], [1.865, 8.496, 13.748], [9.264, 7.49, 13.487], [2.16, 6.684, 14.749], [10.354, 4.146, 15.482], [5.24, 5.306, 17.198], [5.288, 3.258, 16.224], [3.994, 6.34, 15.698], [3.645, 8.131, 16.912], [8.09, 6.053, 18.232], [4.556, 10.323, 18.205], [4.08, 8.405, 19.15], [6.765, 10.32, 17.028], [8.753, 4.278, 14.478], [7.591, 8.32, 17.024], [7.193, 4.38, 15.562], [8.68, 3.074, 18.763], [0.113, 8.528, 14.95], [6.915, 0.592, 12.915], [5.404, 10.337, 15.487], [9.022, 6.356, 15.407]]}, "structure_after_r2SCAN": {"cell_angstrom": [10.5, 10.5, 29.0], "elements": "O Si O O O O Si O O O Si O O Si O O Si Si Si O O Si O O O Si Si O Si O O O Si O O Si Si O O Si O Si O Si O O O O Si Si O O Si O O Si O O Si O O O O O O O Si O O O Si O O O Hf O O O O O Hf O O Hf O O Hf O O O Hf O O O Hf O O O Hf O Hf O O O O O O O O O O O Hf O O Hf Hf Hf O O Hf O O Hf Hf Hf Hf Hf Hf Hf O O O Hf Hf Hf O O O O O O Hf O O Ta In In O O O In In O O O In In Ta O O O O O O O", "tags": "0100100010110011011101001011001101001001100010000001001000010111011011111122122211121122122121122121112221121222221121222221212221111111211112121111111111111111111111", "positions_angstrom": [[7.891, 5.193, 6.366], [9.292, 1.921, 10.505], [6.822, 0.282, 8.096], [1.609, 0.13, 8.046], [1.836, 1.63, 10.335], [0.536, 1.276, 5.925], [8.693, 3.921, 7.03], [8.406, 7.182, 8.067], [2.361, 9.079, 11.242], [0.491, 7.145, 7.96], [8.756, 4.704, 10.13], [7.815, 1.817, 9.885], [2.058, 3.404, 5.416], [9.74, 7.282, 9.006], [9.528, 6.141, 10.155], [6.919, 8.876, 10.068], [4.563, 2.6, 8.305], [1.278, 7.879, 10.746], [4.426, 3.634, 13.207], [7.175, 4.799, 10.382], [5.439, 8.671, 7.799], [8.306, 1.05, 13.052], [3.94, 5.146, 5.277], [1.858, 6.798, 5.687], [4.596, 5.52, 9.851], [4.308, 0.776, 5.976], [5.795, 5.37, 10.958], [0.715, 7.446, 12.214], [6.03, 9.64, 8.95], [7.02, 7.79, 5.893], [5.116, 9.093, 12.045], [3.744, 0.611, 11.733], [7.302, 1.797, 8.362], [10.46, 8.446, 9.938], [4.41, 7.724, 5.532], [0.564, 7.515, 6.363], [6.572, 8.331, 11.576], [9.622, 7.086, 5.735], [4.414, 2.258, 5.227], [3.216, 2.021, 11.063], [9.387, 0.982, 11.814], [1.221, 1.483, 8.849], [6.127, 2.892, 8.402], [3.434, 6.524, 6.013], [4.255, 4.538, 14.557], [3.928, 3.719, 7.35], [5.436, 10.142, 5.619], [4.317, 1.161, 7.568], [8.194, 6.815, 6.487], [3.628, 3.622, 5.761], [8.135, 2.38, 7.078], [6.448, 1.703, 19.687], [0.884, 2.815, 6.345], [3.536, 6.479, 7.623], [10.159, 1.414, 9.236], [1.424, 10.497, 6.425], [8.848, 4.271, 8.591], [2.868, 0.084, 5.688], [5.616, 8.594, 6.182], [5.378, 4.388, 12.161], [0.703, 9.109, 6.106], [6.117, 6.803, 11.579], [3.154, 3.102, 12.288], [4.801, 10.365, 9.727], [10.112, 3.799, 6.257], [4.065, 2.633, 9.84], [3.606, 6.685, 9.262], [1.507, 2.741, 7.862], [4.161, 8.065, 9.894], [7.826, 8.582, 12.506], [3.977, 9.467, 10.822], [2.106, 6.697, 9.984], [3.392, 1.838, 16.282], [6.077, 7.378, 19.304], [9.932, 1.492, 21.732], [8.185, 10.876, 21.445], [4.383, 3.736, 18.155], [6.433, 10.554, 23.257], [8.183, 8.153, 21.253], [8.18, 2.903, 21.246], [0.854, 5.908, 15.643], [9.533, 3.493, 10.902], [9.844, 6.588, 19.677], [4.682, 9.407, 22.834], [10.271, 9.075, 18.801], [8.926, 0.731, 16.94], [1.181, 9.408, 22.838], [1.181, 5.63, 21.448], [3.233, 9.902, 14.24], [4.681, 10.877, 21.443], [8.181, 4.154, 22.832], [8.836, 5.45, 12.777], [8.182, 5.628, 21.446], [0.993, 2.194, 17.73], [8.253, 1.549, 18.702], [2.933, 2.861, 23.201], [2.936, 8.113, 23.21], [2.385, 9.221, 19.119], [6.432, 6.742, 21.737], [6.278, 1.948, 17.149], [10.254, 10.509, 15.612], [5.048, 2.291, 13.869], [4.68, 5.629, 21.446], [6.428, 8.114, 23.205], [6.431, 2.862, 23.2], [0.777, 1.53, 14.91], [8.339, 2.639, 13.49], [4.678, 8.154, 21.25], [2.892, 1.357, 19.55], [4.68, 2.903, 21.246], [9.928, 2.86, 23.204], [1.181, 10.878, 21.445], [2.931, 1.492, 21.731], [1.178, 8.156, 21.255], [0.852, 6.804, 17.308], [7.347, 6.6, 16.061], [8.183, 9.406, 22.836], [5.08, 0.331, 13.43], [2.93, 10.554, 23.258], [1.178, 2.905, 21.248], [4.68, 4.154, 22.832], [9.933, 10.553, 23.261], [9.929, 8.111, 23.214], [1.184, 0.403, 18.87], [9.931, 6.744, 21.74], [1.173, 7.585, 19.077], [1.18, 4.156, 22.834], [6.434, 1.491, 21.73], [2.93, 6.744, 21.738], [3.51, 10.066, 16.292], [9.959, 1.196, 19.645], [3.125, 6.659, 19.496], [7.477, 10.009, 18.765], [8.352, 8.259, 18.821], [8.391, 4.929, 19.353], [4.72, 1.879, 18.776], [6.431, 5.302, 23.259], [6.067, 7.239, 14.752], [8.716, 0.189, 14.33], [1.498, 10.255, 16.841], [6.493, 4.79, 19.71], [9.931, 5.301, 23.262], [4.908, 5.563, 18.904], [2.93, 5.302, 23.261], [2.119, 4.524, 16.277], [1.702, 2.671, 16.151], [1.883, 8.594, 13.547], [9.312, 7.487, 13.26], [2.315, 6.796, 14.548], [10.45, 4.058, 15.094], [5.505, 5.718, 16.941], [5.415, 3.532, 16.113], [4.234, 6.618, 15.401], [3.812, 8.184, 16.765], [8.086, 6.279, 17.964], [4.727, 10.436, 17.965], [4.425, 8.688, 19.124], [6.915, 10.36, 16.66], [8.792, 4.292, 14.21], [7.873, 8.462, 16.754], [7.306, 4.516, 15.366], [8.745, 3.413, 18.264], [0.088, 8.768, 14.546], [6.821, 0.656, 12.59], [5.436, 10.315, 15.288], [9.251, 6.352, 15.137]]}, "run_times": ["melt and quench of 2 cells with the learned potential PET-MAD, 64 runs (166 atoms): 2,047 to 6,101 s each on 4 vCPUs (AMD EPYC, Intel Xeon).", "r²SCAN relaxation, 128 runs (166 atoms): 127 to 1,337 s each on 16 vCPUs (AMD EPYC, Intel Xeon).", "HSE06 single point, 4 runs (166 atoms): 655 to 1,292 s each on 16 vCPUs (AMD EPYC, Intel Xeon)."]}